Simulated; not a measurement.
{"formula": "V2CoNiIr2Al2", "space_group": "P-4m2", "property": "orbital make-up of the electronic states", "method": {"name": "r²SCAN, with Löwdin's projections of the states", "program": "our DFT code", "known_error": "In our tests on 61 crystals, our DFT code and VASP agreed within 0.05 eV on a centre and 1 point on a share nine times in ten, but another choice of orbitals often changes a share by 10 to 60% of itself, and typically moves a centre by 0.1 eV, or by 0.3 for an early metal's d and 0.7 for a metal's p."}, "notes": ["Our DFT code projects the states on free atoms' orbitals, made orthogonal by Löwdin's method, and our own script averages over energy, so counts and shares are approximate.", "A shell's centre is the mean energy of the middle 80% of its filled states, over all its element's atoms, and its marks are the means around their 10% and 90% points. Its count includes its share of the bonds, so a formally empty shell has one too.", "Energies are from the Fermi level, and states are counted down to −12 eV, or −17 for V 3d and Al 3p. A shell may have gaps between its marks, so its centre is a mean and needn't be a level. Weight in a distant band can pull a mark far out, and the centre too.", "Densities of states are of both spins, and are converged to about 5%, except beside narrow peaks and in dips. Those at the Fermi level are averaged over about 0.1 eV, so beside a steep edge they take in its tail.", "The rest of the states lies in shells that aren't named, such as most elements' outer s, or in no orbital, as between the atoms. Most metals' empty p shells aren't projected on, so their neighbours' counts and shares take in part of that weight.", "These states are calculated without spin–orbit coupling, which would split Ir 5d.", "The remaining notes are on the crystal's structure and ground state.", "r²SCAN puts the magnetic metals Cr, Fe and Co too low in energy beside many of their compounds, so one that has been made can seem unstable, most of all where that element is among its competing phases.", "r²SCAN can give a metal moments that are too large, or that the real one lacks, and can choose the wrong order."], "values": {"filled_shells": {"V 3d": {"electrons_per_atom": 3.9, "centre_eV": -2.64, "lower_mark_eV": -5.6, "upper_mark_eV": -0.5}, "Co 3d": {"electrons_per_atom": 7.8, "centre_eV": -2.56, "lower_mark_eV": -4.7, "upper_mark_eV": -1.2}, "Ni 3d": {"electrons_per_atom": 8.8, "centre_eV": -2.64, "lower_mark_eV": -4.4, "upper_mark_eV": -1.2}, "Ir 5d": {"electrons_per_atom": 8.0, "centre_eV": -4.12, "lower_mark_eV": -5.9, "upper_mark_eV": -2.0}, "Al 3p": {"electrons_per_atom": 2.6, "centre_eV": -4.38, "lower_mark_eV": -7.2, "upper_mark_eV": -1.4}}, "states_at_the_fermi_level_per_eV_per_atom": 0.52, "mean_states_per_eV_per_atom_in_ranges_from_the_fermi_level": {"−1.5 to 0 eV": 0.56, "−0.3 to 0 eV": 0.31, "0 to 0.3 eV": 0.69, "0 to 1.5 eV": 1.03}, "shares_at_the_fermi_level_percent": {"V 3d": 57, "Ni 3d": 20, "Ir 5d": 12, "Al 3p": 5, "Co 3d": 3, "the rest": 4}, "states_at_the_fermi_level_per_eV_per_atom_of_its_element": {"V 3d": 1.19, "Co 3d": 0.11, "Ni 3d": 0.82, "Ir 5d": 0.24, "Al 3p": 0.096}}, "structure": {"cell": {"a": 4.142, "c": 6.044}, "sites": [["V", "2g", 0, 0.5, 0.2455], ["Co", "1a", 0, 0, 0], ["Ni", "1c", 0.5, 0.5, 0.5], ["Ir", "1b", 0.5, 0.5, 0], ["Ir", "1d", 0, 0, 0.5], ["Al", "2g", 0, 0.5, 0.7499]], "relaxed_in": "r²SCAN", "starting_structure": "a calculated one from the Open Quantum Materials Database"}, "ground_state": {"method": "r²SCAN", "program": "our DFT code", "energy_above_hull_meV_per_atom": 19, "magnetic_order": "ferromagnetic"}, "notes_on_the_results": {"notes": ["Within 1.5 eV of the Fermi level the density of states, per eV and atom and averaged over about 0.1 eV, is highest (1.37) at +1.35 eV. Within 1.5 eV of the Fermi level it is lowest (0.26) at −0.20 eV."]}, "run_times": {"this_property": ["Our DFT code, r²SCAN single point with density of states (8 atoms, 486 k-points, 2,816-point k-mesh for the density of states, spin-polarised): 52 s on 16 vCPUs (AMD EPYC)."]}}